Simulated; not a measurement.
{"formula": "Ba4ZrAs4", "space_group": "P4_2/nmc", "property": "Bader charges", "method": {"name": "r²SCAN+rVV10, with Bader's analysis of the density", "program": "our DFT code", "known_error": "In our tests on over 100 crystals, our DFT code's and VASP's mean charges of an element differed by 0.01 e in the median, and by about 0.3 e at most, in perchlorates, where our DFT code's match a calculation with all the electrons."}, "notes": ["A Bader charge is not an oxidation state: in a salt it's usually smaller, and in an alloy it also counts how the atoms share the space.", "Our own script averages the atoms' charges, and gives any maximum of the density on a bond between two like atoms of a non-metal or metalloid to those atoms.", "The remaining notes are on the crystal's structure and ground state.", "The gap in r²SCAN+rVV10 is typically 20 to 30% too narrow, by our tests."], "values": {"mean_charges_e": {"Ba": 1.33, "Zr": 1.56, "As": -1.72}, "mean_basin_volumes_Å3": {"Ba": 30.5, "Zr": 16.1, "As": 44.6}}, "structure": {"origin_choice": 2, "cell": {"a": 9.421, "c": 7.131}, "sites": [["Ba", "8g", 0.25, 0.0254, 0.5838], ["Zr", "2a", 0.75, 0.25, 0.75], ["As", "8g", 0.25, 0.5224, 0.044]], "relaxed_in": "r²SCAN+rVV10", "starting_structure": "a calculated one from the Alexandria database"}, "ground_state": {"method": "r²SCAN+rVV10", "program": "our DFT code", "energy_above_hull_meV_per_atom": 3, "magnetic_order": "none"}, "run_times": {"this_property": ["Our DFT code, r²SCAN+rVV10 single point with Bader charges (18 atoms, 72 k-points): 46 s on 4 vCPUs (AMD EPYC)."]}}